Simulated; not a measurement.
{"formula": "Gd2Ge2O7", "space_group": "Fd-3m", "property": "refractive index and optical absorption", "method": {"name": "r²SCAN by independent particles, moved to HSE06's gap, without excitons, local fields, phonons or spin–orbit coupling", "program": "dft", "known_error": "We have no test on magnets, and in our tests on 54 other crystals with direct gaps over 1.2 eV, it missed the refractive index measured below the gap by 3% on average."}, "notes": ["In a magnet one shift for all transitions is crude, and those within an ion's own shell, which colour many such crystals, are missing. r²SCAN misplaces the f levels of Gd, so the transitions from or to them are unreliable.", "The remaining notes are on the crystal's structure and ground state.", "The gap in r²SCAN is typically 20 to 30% too narrow, by our tests.", "r²SCAN can choose the wrong magnetic order, or give one to a crystal that really has none."], "caution": "The crystal's structure or ground state is in some doubt; see the notes after the results.", "values": {"refractive_index_at_long_wavelengths": 2.01, "electronic_permittivity": 4.03, "refractive_index_at_589_nm": 2.04, "abbe_number": 45, "onset_of_direct_absorption_at_1_per_μm_eV": 5.14, "onset_above_band_gap_eV": 0.43, "onset_of_direct_absorption_at_10_per_μm_eV": 5.8, "direct_absorption_at_589_nm_per_μm": 0, "efficiency_of_an_ideal_solar_cell_0.5_μm_thick_by_direct_absorption_percent": 0.0}, "measured": ["Measured on Gd2Ge2O7 (phase not stated): refractive index 1.922."], "structure": {"origin_choice": 2, "cell": {"a": 10.005}, "sites": [["Gd", "16c", 0, 0, 0], ["Ge", "16d", 0.5, 0.5, 0.5], ["O", "8a", 0.125, 0.125, 0.125], ["O", "48f", 0.4252, 0.125, 0.125]], "relaxed_in": "r²SCAN", "starting_structure": "a guess, made by putting other elements into another crystal's structure, and relaxing or resizing it with learned potentials"}, "ground_state": {"method": "r²SCAN", "program": "dft", "energy_above_hull_meV_per_atom": 10, "magnetic_order": "antiferromagnetic"}, "notes_on_the_results": {"notes": ["Every transition is moved up by 1.00 eV, which makes the least direct gap 5.02 eV, as in HSE06. The band gap in HSE06 is 4.70 eV, and without phonons nothing is absorbed between the two.", "The transition across r²SCAN's least direct gap, at Γ, is forbidden or nearly so: its Kane energy 2|p|²/m is under 0.01 eV. The first transition at that point whose mean Kane energy is 1 eV or more lies 0.08 eV higher.", "The polarisations' onsets lie close together: their spread, from where one reaches 1 per μm to where all do, is 0.01 eV.", "Up to 12 eV, the mean ε₂, smoothed by 0.1 eV, has a peak of 5.5 at 9.5 eV.", "The onsets share the error of HSE06's gap. In our tests on crystals other than halides to which it gave 4 to 6 eV, HSE06 missed 14 measured band gaps by 0.4 eV on average, nearly always too narrow, and 28 edges of absorption by as much, either way.", "The remaining notes are on the crystal's structure and ground state.", "The crystal lies 10 meV per atom above another structure of this formula, one from OQMD in space group P4_12_12."]}, "run_times": {"this_property": ["HSE06 single point with band energies, 2 runs (22 atoms, 3×3×3 k-mesh, spin-polarised): 38 s (bands at 4 k-points) and 38 s (bands at 1 k-point) on 16 vCPUs (AMD EPYC).", "r²SCAN single point with independent-particle optics (22 atoms, 6×6×6 k-mesh, 212 bands, k·p interpolation between the k-points, spin-polarised): 77 s on 16 vCPUs (AMD EPYC).", "r²SCAN single point with independent-particle optics (22 atoms, 6×6×6 k-mesh, 1 k-point for the optics, 84 empty bands, spin-polarised): 47 s on 16 vCPUs (AMD EPYC).", "Together these used 53 vCPU-minutes."]}}